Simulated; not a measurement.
{"formula": "MgCdSe2", "space_group": "P-4m2", "property": "point defect", "of": {"defect": "Se vacancy"}, "method": {"name": "DD-RSH-CAM supercell at one k-point, with the atoms held where r²SCAN+rVV10 left them after a search in PBEsol, and corrected for its size", "program": "VASP 6.6.1, with our DFT code for the band gap and the permittivities, and pydefect 0.10.1 for the correction", "known_error": "Seven anion vacancies' levels were 0.2 eV from measured ones on average."}, "notes": ["Charges from +2 to 0 were calculated, in a supercell of 48 atoms whose images lie 11.3 Å apart. There, at one k-point, VASP relaxed seven defect structures with PBEsol, and then, with r²SCAN+rVV10, the best at each charge that the defect held. A relaxation stops, often at its first step in the second functional, once it is predicted to gain under 4 meV more in the first or 8 meV in the second, and that gain is counted. One that runs out of steps may have up to 50 meV left. The size correction (after Kumagai and Oba) uses a static permittivity of 7.9 to 8.1 by axis.", "The remaining notes are on the crystal's structure and ground state.", "The gap in r²SCAN+rVV10 is typically 20 to 30% too narrow, by our tests."], "caution": "Some of these results are doubtful; see the notes after them.", "structure": {"cell": {"a": 4.259, "c": 5.991}, "sites": [["Mg", "1a", 0, 0, 0], ["Cd", "1c", 0.5, 0.5, 0.5], ["Se", "2g", 0, 0.5, 0.2388]], "relaxed_in": "r²SCAN+rVV10", "starting_structure": "a calculated one, made by putting other elements into a structure from the Materials Project or the Crystallography Open Database and relaxing it with the learned potential PET-OMat"}, "values": {"host_band_gap_eV": 3.2, "stable_charges": [2, 0], "further_charges_may_be_stable": true, "transition_levels": [{"charges": "+2/0", "above_valence_band_eV": 1.93, "below_conduction_band_eV": 1.27}]}, "ground_state": {"method": "r²SCAN+rVV10", "program": "our DFT code", "energy_above_hull_meV_per_atom": 14, "magnetic_order": "none"}, "notes_on_the_results": {"notes": ["VASP then ran DD-RSH-CAM on three of the defect's structures and on the perfect cell, with the atoms held. Those are the states that were stable in r²SCAN or might become so, and the hybrid hasn't tested any other charge. The valence-band top is the perfect cell's highest level, moved by r²SCAN's step from its k-point to the true top, and the gap of 3.2 eV is DD-RSH-CAM's by our DFT code. DD-RSH-CAM's share of exact exchange falls from 100% at short range to 19% at long range, which is the inverse of the crystal's electronic permittivity, and is half way between at 0.4 Å.", "As the Fermi level rises through the gap, the defect's charge goes from +2 to 0. (+2/0) lies 1.93 eV above the valence-band top and 1.27 eV below the conduction-band bottom. It takes more than one electron at once (negative U), and there the charge +1 lies 0.36 eV higher. No negative state was found to be stable in the gap.", "Counting from the valence-band top, the study from r²SCAN+rVV10's energies, in HSE06's gap of 2.5 eV, has (+2/0) at 1.23 eV. That puts (+2/0) 1.27 eV below HSE06's conduction-band bottom.", "At a charge of +2, its 2 nearest Mg (at first 2.57 Å away) move about 0.6 Å outwards, and its 2 nearest Cd (at first 2.64 Å away) move about 0.65 Å outwards. At a charge of 0, its 2 nearest Mg (at first 2.57 Å away) move about 0.05 Å outwards, and its 2 nearest Cd (at first 2.64 Å away) move about 0.75 Å inwards.", "No run was made at a negative charge, since the search stops where PBEsol shows no level of the defect's own for more electrons, so such a state isn't ruled out."]}, "run_times": {"this_property": ["Our DFT code, r²SCAN DFPT permittivity and Born charges with their ground state (4 atoms, 150 k-points, 600-point k-mesh for the field's response in a reduced basis): 76 s on 4 vCPUs (AMD EPYC).", "Our DFT code, RPA@r²SCAN dielectric matrix at one q-point with its ground state (4 atoms, 4 k-points, 975 empty bands, 150 eV screening cutoff): 10 s on 16 vCPUs (Intel Xeon).", "Our DFT code, DD-RSH-CAM single point (4 atoms, 108 k-points): 15 s on 16 vCPUs (AMD EPYC).", "Our DFT code, r²SCAN single point, 2 runs (4 atoms): 3 s (96 k-points) and 7 s (360 k-points) on 4 vCPUs (Intel Xeon).", "Our DFT code, r²SCAN single point with band energies, 3 runs (4 atoms): from 4 s (96 k-points, bands at 3 k-points) to 7 s (96 k-points, bands at 78 k-points) on 4 vCPUs (Intel Xeon), summing to 16 s.", "Our DFT code, HSE06 single point (4 atoms, 108 k-points): 14 s on 16 vCPUs (Intel Xeon).", "Our DFT code, r²SCAN DFPT Γ-point phonons, permittivity and Born charges with their ground state (4 atoms, 150 k-points, 600-point k-mesh for the field's response in a reduced basis): 3.1 min on 4 vCPUs (Intel Xeon).", "pydefect, finite-size charge corrections, 8 runs: 2 s each on 4 vCPUs (AMD EPYC), summing to 16 s.", "Its runs, timed or not, include those on the perfect crystal, and the semilocal search for the defect's structures."]}}